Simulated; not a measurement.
{"formula": "Zn3CoO4", "space_group": "Pmn2_1", "property": "electric field gradients and quadrupole couplings", "method": {"name": "r²SCAN+U (U = 2.3 eV on Co)", "program": "dft", "known_error": "In our tests on 74 crystals, none a known magnet or with a U, 83 quadrupole couplings lay typically 10% from the measured ones, but small ones can be far off, and in four salts with nearly degenerate d orbitals Fe's Mössbauer splittings were mostly 1.6 to 3 times too large."}, "notes": ["The gradients are for atoms at rest. Vzz is the tensor's principal value of largest size. A coupling is the size of eQVzz/h, for the isotope's tabulated quadrupole moment Q (Stone, IAEA, INDC(NDS)-0833, 2021). A site's number counts its element's sites in the structure's order.", "The gradients are those of the magnetic state, whose order, uneven filling of the orbitals or slight distortion can give a site a gradient or an asymmetry that the structure's symmetry forbids. Where it makes a site's atoms differ, the largest is given. An NQR line leaves out the hyperfine field of that order, which would split it.", "The remaining notes are on the crystal's structure and ground state.", "In our tests on oxides, the gap in r²SCAN with a U missed measured ones by 0.5 eV on average, and was about as often too wide as too narrow.", "r²SCAN+U can choose the wrong magnetic order, or give one to a crystal that really has none."], "caution": "The crystal's structure or ground state is in some doubt; see the notes after the results.", "structure": {"cell": {"a": 6.484, "b": 5.616, "c": 5.215}, "sites": [["Zn", "2a", 0, 0.1677, 0], ["Zn", "4b", 0.2501, 0.3337, 0.4998], ["Co", "2a", 0, 0.8337, 0.4998], ["O", "2a", 0, 0.169, 0.3793], ["O", "2a", 0, 0.834, 0.8829], ["O", "4b", 0.2513, 0.6658, 0.379]], "relaxed_in": "r²SCAN+U (U = 2.3 eV on Co)", "starting_structure": "a calculated one from the Alexandria database"}, "values": {"sites": {"Zn1": {"Vzz_1e21_V_per_m2": 0.51, "asymmetry": 0.26, "isotope": "67Zn", "quadrupole_coupling_size_MHz": 1.49, "highest_NQR_line_MHz": 0.442}, "Zn2": {"Vzz_1e21_V_per_m2": 0.5, "asymmetry": 0.15, "isotope": "67Zn", "quadrupole_coupling_size_MHz": 1.48, "highest_NQR_line_MHz": 0.441}, "Co": {"Vzz_1e21_V_per_m2": -0.38, "asymmetry": 0.08, "Vzz_axis": "towards a neighbouring O", "isotope": "59Co", "quadrupole_coupling_size_MHz": 3.87, "highest_NQR_line_MHz": 0.828}, "O1": {"Vzz_1e21_V_per_m2": -0.7, "asymmetry": 0.63, "isotope": "17O", "quadrupole_coupling_size_MHz": 0.431, "highest_NQR_line_MHz": 0.121}, "O2": {"Vzz_1e21_V_per_m2": -0.81, "asymmetry": 0.05, "isotope": "17O", "quadrupole_coupling_size_MHz": 0.504, "highest_NQR_line_MHz": 0.151}, "O3": {"Vzz_1e21_V_per_m2": -0.68, "asymmetry": 0.52, "isotope": "17O", "quadrupole_coupling_size_MHz": 0.421, "highest_NQR_line_MHz": 0.12}}}, "ground_state": {"method": "r²SCAN+U", "program": "dft", "energy_above_hull_meV_per_atom": 5, "magnetic_order": "antiferromagnetic"}, "notes_on_the_results": {"notes": ["Among the atoms of Co, Vzz lies along 2 different directions.", "By Löwdin's projections, Co's d orbitals hold 7.27 electrons, and dxy + dx²−y² − (dxz + dyz)/2 − dz² is −0.03, with z along the axis of Vzz. These counts move charge from anions to cations, so they compare only between sites with like neighbours, and to about 0.03 electron. A positive imbalance makes Vzz more positive, but uneven p orbitals, which aren't counted, often outweigh it.", "The remaining notes are on the crystal's structure and ground state.", "The electrons with a U may settle in several states, and this is the lowest that a search found in this cell."]}, "run_times": {"this_property": ["r²SCAN+U single point with electric field gradients (32 atoms, 120 k-points, spin-polarised): 64 s on 16 vCPUs (AMD EPYC).", "r²SCAN+U single point (32 atoms, 120 k-points, spin-polarised): 79 s on 16 vCPUs (AMD EPYC).", "Together these used 38 vCPU-minutes."]}}